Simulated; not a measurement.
{"formula": "Zr3MnN", "space_group": "Cmcm", "property": "magnetocrystalline anisotropy and orbital moments", "method": {"name": "r²SCAN with spin–orbit coupling, in the projected form, by second variation, summed by tetrahedra", "program": "dft", "known_error": "On 20 ferromagnetic metals in our tests, given their measured structures and orders, it had the measured easy direction for 16 and the anisotropy constant within a factor of two for 10, but another order can reverse its sign. r²SCAN has no unique form for spins that can tilt. On 60 random magnets with small cells, in the DFT code but with smearing, older PAW data and coarser k-meshes, the spin–orbit part in its multicollinear form, which we trust less, differed from the projected form's by a median of 21%, and had the other sign for 6. In the projected form, second variation came within 10% of self-consistent runs for 56 of the 58 of those that had both."}, "notes": ["The anisotropy is for 0 K, and includes the dipolar energy. We haven't tested the orbital moments against measurements.", "An element's sites are numbered as they come in the structure.", "The remaining notes are on the crystal's structure and ground state.", "r²SCAN can give a metal moments that are too large, or that the real one lacks, and can choose the wrong order."], "values": {"anisotropy_constant_MJ_per_m3": 0.12, "anisotropy_energy_meV_per_magnetic_atom": 0.067, "easy_axis": "b", "hard_axis": "a", "direction_is_clear_of_the_k_point_error": false, "orbital_moments_μB": {"spins along b": {"Zr1": -0.007, "Zr2": -0.006, "Mn": -0.003}, "spins along c": {"Zr1": -0.006, "Zr2": -0.003, "Mn": 0.0}}}, "structure": {"cell": {"a": 3.296, "b": 11.748, "c": 8.932}, "sites": [["Zr", "4c", 0, 0.0472, 0.25], ["Zr", "8f", 0, 0.3721, 0.0485], ["Mn", "4c", 0, 0.7442, 0.25], ["N", "4a", 0, 0, 0]], "relaxed_in": "r²SCAN", "starting_structure": "a calculated one from the Alexandria database"}, "ground_state": {"method": "r²SCAN", "program": "dft", "energy_above_hull_meV_per_atom": 30, "magnetic_order": "antiferromagnetic"}, "notes_on_the_results": {"notes": ["In the calculated order, spins are parallel out to 3.30 Å, and opposed in all of the Mn–Mn pairs at 4.76 Å and in none at 6.10 Å. The real crystal's pattern can be another.", "Spin–orbit coupling is added to the collinear state by second variation. In r²SCAN the spin moments within atomic spheres are Zr1 ±0.12, Zr2 ±0.04, Mn ±3.67 μB.", "The easiest direction comes out as b. Spins along c cost 0.067 meV per magnetic atom more, and along a, the hardest, 0.165. The barrier between the first two is K = 0.125 MJ/m³, to within about 0.063 from the k-points and how they are summed. K is too near its error, so which direction is easier isn't settled.", "In meV per magnetic atom, the energy along c less that along b is made of +0.041 from spin–orbit coupling in second variation with smearing, −0.003 from removing the smearing and +0.029 from the dipolar fields between the atoms (without a sample's shape). Half the change in each element's spin–orbit energy is Zr +0.036, Mn +0.006, N +0.000. That splits what two elements cause together equally between them, and would add up to the first part if second order were exact.", "Orbital moments are means over a site's atoms, projected on orthogonalised (Löwdin) atomic orbitals, in second variation, and positive where parallel to the atom's spin.", "The dipolar part is summed over the spin density of the run without spin–orbit coupling. It leaves out each atom's field on itself, taking an atom to be all the points that lie nearest to it. With touching spheres as the atoms, it would be +0.0307 meV per magnetic atom, in place of +0.0291.", "In its projected form, r²SCAN sees the spin density only along the direction that is being tested, so a tilt of the spins away from that direction has no exchange field.", "The finest k-mesh has 2,592 points. The directions' energies are summed on it by tetrahedra, which have no smearing but converge more slowly with the k-mesh. The density, the spin and orbital moments and the elements' shares have a Gaussian smearing of 0.1 eV. The PAW data and the cutoff, of 561 eV, are the defaults of the DFT code."]}, "run_times": {"this_property": ["r²SCAN single point (10 atoms, 324 k-points, spin-polarised): 89 s on 4 vCPUs (Intel Xeon).", "NumPy and SciPy, dipolar sum over the spin density: 9 s on 4 vCPUs (Intel Xeon).", "r²SCAN single point with force-theorem magnetic anisotropy, continued from the converged state (10 atoms, 324 k-points, 2,592-point k-mesh for the non-self-consistent bands, spin-polarised): 13 min on 4 vCPUs (Intel Xeon).", "Together these used 58 vCPU-minutes."]}}